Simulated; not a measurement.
{"formula": "Rb2AgU2S6", "space_group": "C2/m", "property": "magnetic ground state among collinear orders", "method": {"name": "r²SCAN+rVV10", "program": "dft", "known_error": "On compounds of Ce, Yb and the actinides in our tests, it told rightly whether a magnet has a net moment or is an antiferromagnet in 29 of 41, and gave moments to 30 of 43 that have no magnetic order. Its competing phases and elements may have used any of our builds. Put on one zero, their energies agreed within 0.13 meV per atom in nine of ten, but about one magnetic run in fifty ended in another state."}, "notes": ["The moments are spins alone, and a site's is that within a sphere whose radius is about 0.4 of its atom's shortest bond.", "A label such as S1 counts that element's sites, in the structure's order.", "The values with spin–orbit coupling rest on a further run, with no atom moved and the spins started along c. All the others leave it out. A small change in an actinide's spin doesn't show that the coupling matters little.", "A partly filled 5f shell has several states in r²SCAN, and a calculation can end in one that is up to 0.1 eV per atom above the lowest, with another gap and another ranking of the magnetic orders.", "The moments on uranium are the spins alone, without the orbital moment, which opposes the spin and is usually as large or larger. The real moments on uranium, and their order, may be quite different, or they may vanish.", "r²SCAN puts the filled 5f levels of uranium too high and the empty ones too low, so the real gap may be much wider than r²SCAN's.", "With spin–orbit coupling a gap in r²SCAN+rVV10 is usually too narrow, so it needn't be nearer the real one than the gap without."], "caution": "Some of these results are doubtful; see the notes after them.", "structure": {"cell": {"a": 6.804, "b": 12.046, "c": 7.993, "beta": 104.84}, "sites": [["Rb", "4g", 0, 0.1543, 0], ["Ag", "2c", 0, 0, 0.5], ["U", "4h", 0, 0.3349, 0.5], ["S", "4i", 0.2918, 0, 0.3119], ["S", "8j", 0.2356, 0.1807, 0.6914]], "relaxed_in": "r²SCAN+rVV10", "starting_structure": "a calculated one from the Alexandria database"}, "values": {"magnetic_order": "ferromagnetic", "kind_of_order_is_decided_in_this_method": false, "net_moment_μB_per_formula_unit": 3.0, "magnetisation_T": 0.11, "site_moments_μB": {"U": 1.56, "S1": -0.07, "S2": -0.08}, "with_spin_orbit": {"sizes_of_spin_moments_μB": {"U": 1.42}, "net_spin_moment_μB_per_formula_unit": 2.79}, "without_it_on_the_same_k_points": {"sizes_of_spin_moments_μB": {"U": 1.56}, "net_spin_moment_μB_per_formula_unit": 3.0}, "list_of_orders": [{"order": "spins opposed in none of the U–U pairs at 3.96 Å, none at 3.99 Å and half at 7.99 Å", "energy_meV_per_magnetic_atom": -0.7}, {"order": "spins opposed in none of the U–U pairs at 3.96 Å, none at 3.99 Å and all at 7.99 Å", "energy_meV_per_magnetic_atom": 0.0}, {"order": "parallel spins", "energy_meV_per_magnetic_atom": 0}, {"order": "spins opposed in half of the U–U pairs at 3.96 Å, none at 3.99 Å and none at 7.99 Å", "energy_meV_per_magnetic_atom": 0.7}, {"order": "spins opposed in all of the U–U pairs at 3.96 Å, none at 3.99 Å and none at 7.99 Å", "energy_meV_per_magnetic_atom": 9.8}]}, "ground_state": {"method": "r²SCAN+rVV10", "program": "dft", "energy_above_hull_meV_per_atom": 42}, "notes_on_the_results": {"notes": ["By their coarse meshes of k-points, the list's energies can be several meV off.", "The magnetic order is undecided, since an order that lay near or below parallel spins in rougher runs has no final run on this structure. The values are for the lowest that has one.", "This is the lowest state found from 14 collinear starts. The list's distances and energies, per U, are from rougher runs with fewer k-points, on the structure to which parallel spins first relaxed. With the two compared states relaxed and with the full k-points, the best other state (spins opposed in half of the pairs at 3.96 Å, none at 3.99 Å and none at 7.99 Å) lies 3.8 meV per U higher. The list leaves out further states, from +0.7 up.", "Parallel spins gain 5.5 meV per U by a distortion that changes the crystal's symmetry, to which an opposed order led. Much of that gain may come from another filling of the f orbitals, and not from the atoms' moves.", "A distortion to a lower symmetry shifts atoms by up to 0.01 Å, which is averaged out in the structure that is given.", "Another order, which lay 0.7 meV per U below parallel spins in the rougher runs, has no final run on this state's structure. So their lead may be smaller."]}}